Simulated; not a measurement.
{"material": "amorphous SiO₂/largely crystalline HfO₂ with an oxide layer of 75% Ca and 25% Ra", "family": "dipole layers between amorphous silica and largely crystalline hafnia", "design": {"dopant": "Ca", "codopant": "Ra", "share": 25}, "added_cations_1e14_per_cm2": {"Ca": 5.44, "Ra": 1.81}, "method": "Learned potentials made this structure. NEP89 quenched the two films, and PET-MAD relaxed them, and then, with every mass set to 25 u, melted the middle of the stack at 5000 K, held it at 3200 K for 4.5 ps, cooled it to 1400 K in 9 ps and then to 100 K, and relaxed it. r²SCAN at 500 eV (PAW, Γ point, dipole correction) then relaxed it for up to 12 steps, towards 0.12 eV/Å. Atoms tagged 0 stayed where the potentials put them, and those tagged 2 moved as one body. The undoped stacks' and crystalline oxides' values were calculated beforehand in the DFT code, with the same PAW files. A threshold shift is the vacuum step of a blank, which is the same stack with a layer of HfO₂, less this stack's.", "check_against_measurements": "This method missed its check: for six elements, differences between mean shifts were 0.32 V off, where 0.25 was allowed and predicting no change gives 0.44. That supports a large change's direction, and not its size. The other quantities are unchecked. No measured shift was compared for Ca. No measured shift was compared for Ra.", "limits": "There is no silicon channel, gate metal or fixed charge, and the layer was put at the interface by hand. The potentials have no explicit long-range electrostatics. PET-MAD's energies favour large dipoles more than r²SCAN's do, so it probably exaggerates differences between layers. The slab's free faces can set its gap. The melt's height is fixed by an assumed volume for each oxide, which the added thickness mostly repeats.", "note": "This is one small glass. Its step scatters from glass to glass by 0.6 to 1.2 V, depending on the layer, so only the mean of many is a prediction. A state's shares are as the DFT code divides it among the atoms, and another division would give other shares.", "zero_of_the_shifts": "The blank only adds HfO₂ to HfO₂, which should shift nothing, yet its vacuum step lies 0.26 ± 0.05 V from that of the stack with no layer, for an unknown cause. So the zero of these shifts is unsure by about that much, and those from the blank were mostly more negative than the measured ones.", "threshold_shift_of_all_cells_V": {"mean": -1.107, "standard_error": 0.083, "cells": 127, "mean_from_the_stack_with_no_layer": -0.846}, "r2SCAN": {"vacuum_step_hafnia_less_silica_eV": -0.158, "slab_gap_eV": 3.914, "highest_filled_state_shares": {"Si": 0.0, "O": 0.94, "Hf": 0.05, "Ca": 0.01, "Ra": 0.0}, "lowest_empty_state_shares": {"Si": 0.19, "O": 0.64, "Hf": 0.01, "Ca": 0.12, "Ra": 0.04}, "threshold_shift_V": -1.351, "largest_force_left_eV_per_angstrom": 0.111, "dopants": {"Ca": {"effective_coordination_number": 4.67, "oxygen_bond_angstrom": 2.327, "share_of_its_oxygens_on_Si": 0.52, "share_of_its_oxygens_on_Hf": 0.56}, "Ra": {"effective_coordination_number": 5.29, "oxygen_bond_angstrom": 2.743, "share_of_its_oxygens_on_Si": 0.36, "share_of_its_oxygens_on_Hf": 0.64}}, "Si_O_Si_bridges": 44, "oxygens_on_one_Si": 9, "O_O_bonds": 0}, "structure_from_the_learned_potentials": {"cell_angstrom": [10.5, 10.5, 29.0], "elements": "Si O O O O O O Si O Si O O Si O Si Si O O O O O O O Si O Si Si Si O Si O O Si O Si O O O Si Si O O O O O O Si Si O O O O O O Si Si O O O O O Si Si O O O O Si O Si O Si O Hf Hf O Hf Hf Hf O O Hf Hf O O Hf Hf O Hf O O O O O O O Hf O Hf Hf O O O Hf O O O O O O Hf O O Hf O O O Hf O O O Hf O O O Hf O Hf O O O O O O O Hf Hf O Hf Hf O O O O Ca Ra O Ra O Ca Ca O O Ca O O Ca Ca O O", "tags": "0001010101010001011001101010100111000001011010011110001100101100101111101222212122212212112121222111122122112211111112222221122111212121122121111111111111111111", "positions_angstrom": [[4.192, 7.309, 6.364], [10.113, 2.678, 7.04], [5.676, 0.878, 5.242], [4.607, 4.539, 12.068], [7.445, 2.252, 6.748], [3.832, 8.178, 12.924], [2.158, 2.069, 6.519], [3.913, 9.155, 11.628], [2.629, 6.923, 6.137], [4.305, 7.683, 14.459], [1.363, 6.406, 8.465], [2.51, 5.396, 10.73], [7.486, 5.762, 8.699], [6.693, 7.176, 8.586], [5.198, 10.013, 6.062], [8.686, 0.246, 9.886], [8.448, 8.192, 6.498], [7.867, 5.047, 10.18], [9.601, 2.902, 11.431], [10.499, 6.681, 6.097], [5.989, 3.708, 5.375], [3.915, 3.278, 9.923], [9.409, 5.379, 12.278], [3.377, 1.341, 7.315], [0.327, 8.786, 12.793], [1.363, 6.176, 6.837], [0.747, 9.935, 11.748], [5.959, 2.256, 6.125], [7.166, 0.015, 13.463], [1.162, 3.162, 7.201], [6.44, 9.789, 7.083], [4.179, 8.91, 15.51], [1.1, 5.948, 10.004], [10.154, 10.303, 10.536], [8.837, 1.728, 7.345], [5.156, 6.067, 6.005], [8.263, 9.516, 8.901], [6.666, 4.734, 7.745], [5.213, 7.354, 9.202], [0.515, 2.367, 12.152], [4.788, 8.552, 5.458], [6.808, 4.312, 13.557], [4.973, 5.83, 9.819], [4.737, 2.256, 7.225], [7.468, 0.435, 10.933], [1.644, 3.34, 8.756], [6.424, 5.077, 6.151], [6.422, 0.585, 12.173], [0.505, 0.8, 12.688], [4.466, 3.41, 14.37], [1.773, 2.264, 11.094], [8.926, 6.031, 8.015], [8.643, 1.626, 8.953], [3.774, 10.405, 6.731], [5.494, 3.506, 13.124], [9.295, 4.479, 10.962], [4.245, 7.67, 7.962], [7.83, 5.786, 5.65], [4.951, 10.368, 11.912], [1.404, 4.589, 6.514], [0.868, 3.28, 13.405], [10.258, 7.03, 12.589], [8.938, 6.659, 6.505], [8.978, 0.225, 6.733], [2.361, 9.705, 11.321], [2.813, 1.052, 8.812], [10.49, 4.783, 9.934], [2.544, 2.41, 9.701], [5.717, 6.912, 14.337], [4.015, 4.759, 10.56], [4.725, 8.338, 10.407], [8.029, 9.513, 7.291], [0.241, 2.21, 16.348], [9.484, 1.616, 23.331], [4.236, 9.449, 22.23], [0.737, 8.01, 23.754], [5.984, 1.614, 23.331], [0.88, 3.267, 17.859], [9.484, 6.865, 23.33], [4.22, 9.785, 20.049], [2.486, 8.333, 21.937], [7.733, 9.452, 22.233], [2.485, 6.862, 23.327], [5.723, 4.571, 18.015], [0.731, 5.57, 23.696], [0.735, 4.199, 22.228], [9.637, 5.625, 19.627], [7.73, 5.572, 23.703], [2.479, 0.527, 19.564], [2.236, 9.718, 18.055], [7.736, 2.764, 23.757], [2.628, 4.407, 18.081], [5.985, 3.085, 21.942], [0.694, 6.424, 13.816], [7.736, 8.014, 23.758], [4.234, 8.011, 23.756], [7.733, 4.202, 22.231], [8.746, 7.569, 12.941], [7.757, 8.694, 18.02], [5.932, 0.553, 19.622], [0.731, 9.725, 20.128], [2.485, 3.082, 21.936], [4.232, 2.761, 23.756], [0.609, 8.418, 18.401], [7.73, 0.323, 23.706], [9.473, 0.363, 21.746], [5.847, 2.032, 18.039], [7.709, 9.718, 20.058], [0.737, 2.761, 23.755], [2.48, 0.358, 21.745], [2.429, 5.834, 19.56], [7.657, 3.527, 16.257], [4.22, 4.428, 20.139], [4.18, 3.123, 18.553], [6.01, 9.882, 18.036], [0.659, 4.923, 16.305], [7.661, 4.79, 19.958], [0.735, 9.449, 22.229], [9.483, 8.337, 21.942], [5.98, 0.362, 21.746], [0.731, 0.32, 23.698], [4.234, 4.2, 22.228], [2.481, 5.608, 21.744], [7.922, 1.779, 19.405], [6.432, 7.214, 18.369], [5.985, 6.862, 23.33], [5.979, 5.611, 21.744], [5.773, 5.867, 19.634], [0.636, 1.724, 19.314], [0.762, 6.976, 19.885], [4.235, 0.32, 23.701], [0.527, 7.031, 11.062], [5.986, 8.335, 21.942], [2.744, 1.856, 17.808], [9.472, 5.612, 21.745], [7.517, 3.402, 18.196], [9.514, 0.567, 19.679], [9.484, 3.086, 21.942], [2.485, 1.613, 23.328], [1.376, 6.67, 15.82], [4.234, 5.569, 23.7], [9.489, 4.078, 18.283], [9.241, 7.219, 18.423], [0.805, 4.444, 20.045], [4.204, 8.432, 18.052], [5.956, 0.517, 15.688], [7.702, 9.085, 16.129], [1.798, 0.334, 15.64], [9.567, 9.866, 18.105], [9.67, 3.761, 15.059], [5.927, 4.956, 15.631], [5.919, 2.136, 12.369], [4.175, 1.749, 19.982], [7.048, 6.269, 12.574], [0.453, 8.384, 16.205], [2.119, 7.028, 17.749], [8.885, 9.232, 14.303], [2.558, 4.759, 13.478], [3.225, 6.49, 14.928], [4.091, 6.935, 19.703]]}, "structure_after_r2SCAN": {"cell_angstrom": [10.5, 10.5, 29.0], "elements": "Si O O O O O O Si O Si O O Si O Si Si O O O O O O O Si O Si Si Si O Si O O Si O Si O O O Si Si O O O O O O Si Si O O O O O O Si Si O O O O O Si Si O O O O Si O Si O Si O Hf Hf O Hf Hf Hf O O Hf Hf O O Hf Hf O Hf O O O O O O O Hf O Hf Hf O O O Hf O O O O O O Hf O O Hf O O O Hf O O O Hf O O O Hf O Hf O O O O O O O Hf Hf O Hf Hf O O O O Ca Ra O Ra O Ca Ca O O Ca O O Ca Ca O O", "tags": "0001010101010001011001101010100111000001011010011110001100101100101111101222212122212212112121222111122122112211111112222221122111212121122121111111111111111111", "positions_angstrom": [[4.192, 7.309, 6.364], [10.113, 2.678, 7.04], [5.676, 0.878, 5.242], [4.476, 4.639, 12.038], [7.445, 2.252, 6.748], [3.714, 8.305, 12.775], [2.158, 2.069, 6.519], [3.886, 9.281, 11.51], [2.629, 6.923, 6.137], [4.215, 7.939, 14.33], [1.363, 6.406, 8.465], [2.436, 5.444, 10.704], [7.486, 5.762, 8.699], [6.693, 7.176, 8.586], [5.198, 10.013, 6.062], [8.65, 0.268, 9.875], [8.448, 8.192, 6.498], [7.834, 5.073, 10.174], [9.556, 2.972, 11.465], [10.499, 6.681, 6.097], [5.989, 3.708, 5.375], [3.896, 3.317, 9.899], [9.351, 5.484, 12.28], [3.377, 1.341, 7.315], [0.371, 8.884, 12.667], [1.363, 6.176, 6.837], [0.756, 10.054, 11.661], [5.959, 2.256, 6.125], [7.15, 0.225, 13.366], [1.162, 3.162, 7.201], [6.44, 9.789, 7.083], [4.003, 9.211, 15.296], [1.034, 5.978, 9.985], [10.136, 10.386, 10.479], [8.837, 1.728, 7.345], [5.156, 6.067, 6.005], [8.263, 9.516, 8.901], [6.666, 4.734, 7.745], [5.213, 7.354, 9.202], [0.5, 2.459, 12.131], [4.788, 8.552, 5.458], [6.74, 4.555, 13.364], [4.92, 5.845, 9.782], [4.737, 2.256, 7.225], [7.387, 0.511, 10.835], [1.644, 3.34, 8.756], [6.424, 5.077, 6.151], [6.374, 0.734, 12.088], [0.479, 0.887, 12.639], [4.468, 3.567, 14.313], [1.75, 2.308, 11.071], [8.926, 6.031, 8.015], [8.643, 1.626, 8.953], [3.774, 10.405, 6.731], [5.453, 3.672, 13.032], [9.245, 4.544, 10.996], [4.245, 7.67, 7.962], [7.83, 5.786, 5.65], [4.913, 10.499, 11.804], [1.404, 4.589, 6.514], [0.894, 3.392, 13.35], [10.253, 7.22, 12.485], [8.938, 6.659, 6.505], [8.978, 0.225, 6.733], [2.35, 9.857, 11.167], [2.813, 1.052, 8.812], [10.444, 4.796, 9.948], [2.546, 2.418, 9.698], [5.657, 7.226, 14.176], [3.934, 4.806, 10.529], [4.75, 8.396, 10.361], [8.029, 9.513, 7.291], [-0.026, 2.692, 16.145], [9.225, 2.171, 23.056], [3.977, 10.004, 21.955], [0.479, 8.566, 23.48], [5.726, 2.169, 23.057], [0.632, 3.751, 17.629], [9.225, 7.42, 23.055], [3.965, 10.308, 19.772], [2.227, 8.888, 21.663], [7.475, 10.007, 21.958], [2.227, 7.417, 23.052], [5.489, 5.058, 17.753], [0.473, 6.125, 23.422], [0.476, 4.754, 21.954], [9.391, 6.135, 19.364], [7.471, 6.127, 23.428], [2.224, 1.034, 19.29], [1.99, 10.204, 17.789], [7.477, 3.32, 23.482], [2.389, 4.914, 17.812], [5.727, 3.64, 21.667], [0.731, 6.573, 13.629], [7.478, 8.569, 23.483], [3.976, 8.566, 23.481], [7.475, 4.757, 21.956], [8.748, 7.757, 12.836], [7.512, 9.162, 17.805], [5.683, 1.067, 19.344], [0.477, 10.23, 19.851], [2.226, 3.637, 21.661], [3.974, 3.316, 23.481], [0.367, 8.916, 18.114], [7.471, 0.878, 23.431], [9.214, 0.918, 21.471], [5.594, 2.527, 17.787], [7.474, 10.232, 19.802], [0.479, 3.316, 23.48], [2.222, 0.913, 21.47], [2.194, 6.344, 19.3], [7.484, 3.971, 16.046], [3.964, 4.946, 19.862], [3.928, 3.618, 18.292], [5.778, 10.369, 17.794], [0.413, 5.385, 16.105], [7.408, 5.304, 19.703], [0.477, 10.004, 21.954], [9.225, 8.892, 21.667], [5.722, 0.917, 21.471], [0.473, 0.875, 23.424], [3.976, 4.755, 21.954], [2.223, 6.163, 21.469], [7.683, 2.263, 19.132], [6.184, 7.697, 18.123], [5.726, 7.418, 23.056], [5.72, 6.166, 21.469], [5.517, 6.361, 19.37], [0.38, 2.235, 19.098], [0.518, 7.494, 19.598], [3.977, 0.875, 23.426], [0.42, 7.127, 10.925], [5.727, 8.891, 21.667], [2.469, 2.361, 17.572], [9.214, 6.167, 21.47], [7.284, 3.893, 17.969], [9.275, 1.056, 19.404], [9.226, 3.642, 21.667], [2.226, 2.168, 23.054], [1.271, 7.053, 15.64], [3.976, 6.124, 23.425], [9.246, 4.569, 18.066], [8.996, 7.703, 18.154], [0.568, 4.973, 19.786], [3.985, 8.929, 17.789], [5.771, 0.966, 15.462], [7.493, 9.46, 15.929], [1.605, 0.829, 15.422], [9.341, 10.352, 17.825], [9.471, 4.194, 14.801], [5.746, 5.31, 15.442], [5.858, 2.291, 12.277], [3.915, 2.269, 19.726], [7.004, 6.547, 12.478], [0.228, 8.738, 15.883], [1.925, 7.528, 17.514], [8.85, 9.429, 14.286], [2.504, 4.95, 13.469], [3.195, 6.714, 14.851], [3.851, 7.445, 19.446]]}, "run_times": ["melt and quench of 2 cells with the learned potential PET-MAD, 64 runs (160 atoms): 3,443 to 6,582 s each on 4 vCPUs (AMD EPYC, Intel Xeon).", "r²SCAN relaxation, 127 runs (160 atoms): 231 to 2,718 s each on 16 vCPUs (AMD EPYC, Intel Xeon).", "HSE06 single point, 4 runs (160 atoms): 812 to 946 s each on 16 vCPUs (Intel Xeon)."]}